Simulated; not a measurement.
{"formula": "LaNi2In", "space_group": "Pmma", "property": "surface energy and work function", "of": {"face": "(1 0 1)", "terminations": ["half a plane of Ni, with In at 0.25 Å beneath it as cut", "half a plane of Ni, with La at 1.42 Å beneath it as cut"]}, "method": {"name": "r²SCAN on a slab", "program": "dft", "known_error": "In our r²SCAN tests, work functions were 0.2 eV too low on average and up to 0.7 (37 faces of 16 crystals), and five elements' mean surface energies within 21% of measurement; compounds' are untested."}, "notes": ["The slab has no spin, so any moment that Ni would take up at the face is left out.", "The surface stress is rough: in our test on one face of a metal, it went from 0.8 to 1.9 N/m with the mesh and the thickness.", "The cut leaves half of one plane on each side, and a face that ends in a whole plane can have very different values.", "The cut breaks 16.4 La–In (3.37 to 3.48 Å), 12.3 La–Ni (2.70 to 3.12 Å), 11.0 Ni–Ni (2.55 to 3.04 Å) and 5.5 Ni–In (2.63 to 2.74 Å) bonds per nm², for the two new faces together.", "The slab's two sides differ, so its energy and stress are their means, and any pair of numbers is in the order of the terminations.", "The slab is bare and stoichiometric. A learned potential (PET-OMat) chose its cut and starting positions, from which r²SCAN relaxed it, with its middle held. A reconstruction may have been missed, and no other thickness was tried."], "values": {"mean_surface_energy_J_per_m2": 1.22, "work_function_eV": [4.18, 2.98], "mean_tensile_surface_stress_averaged_over_directions_N_per_m": 1.1, "outer_atoms_move_out_from_slab_middle_A": [{"Ni": -0.38}, {"Ni": -0.52}]}, "structure": {"cell": {"a": 5.264, "b": 4.108, "c": 7.152}, "sites": [["La", "2e", 0.25, 0, 0.2716], ["Ni", "2b", 0, 0.5, 0], ["Ni", "2e", 0.25, 0, 0.8941], ["In", "2f", 0.25, 0.5, 0.6642]], "relaxed_in": "r²SCAN", "starting_structure": "a calculated one from the Materials Project", "slab": {"atoms": 48, "thickness_A": 12.7, "surface_cell": {"a": 8.22, "b": 8.88, "gamma": 90.0}}}, "ground_state": {"method": "r²SCAN", "program": "dft", "energy_above_hull_meV_per_atom": 4, "magnetic_order": "none"}, "notes_on_the_results": {"notes": ["Another cut of this face gives 1.16 J/m², as the mean of its two sides."]}, "run_times": {"this_property": ["The learned potential PET-OMat, first guess at the structure, which DFT may not use (8 atoms): 14 s on 4 vCPUs (AMD EPYC).", "The learned potential PET-OMat, screening and relaxations of candidate slabs, 3 runs (at most 112 atoms): from 56 s (1 face) to 2.5 min (13 faces) on 16 vCPUs, summing to 4.6 min.", "r²SCAN relaxation in a fixed cell (16 atoms, 63 k-points, cell with vacuum, 5 steps): 76 s on 4 vCPUs (Intel Xeon Platinum 8375C).", "r²SCAN single point, 2 runs: 55 s (16 atoms, 154 k-points, cell with vacuum) and 57 s (8 atoms, 1,540 k-points) on 4 vCPUs.", "r²SCAN relaxation in a fixed cell, 4 runs (cell with vacuum): from 53 s (24 atoms, 45 k-points, 5 steps) to 2.7 min (48 atoms, 25 k-points, 5 steps) on 16 vCPUs (AMD EPYC), summing to 6.0 min.", "r²SCAN single point, 8 runs: from 24 s (8 atoms, 1,456 k-points) to 2.6 min (48 atoms, 49 k-points, cell with vacuum) on 16 vCPUs (AMD EPYC), summing to 7.7 min.", "Together these used 5.1 vCPU-hours.", "These runs were for 5 cuts of its faces together."]}}